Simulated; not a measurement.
{"formula": "K4Pa3SnO12", "space_group": "Im-3m", "property": "relaxed structure and formation energy", "method": {"name": "r²SCAN", "program": "dft", "known_error": "On compounds of Pa to Cm in our tests, with or without rVV10, it missed over 50 measured formation enthalpies by 0.07 to 0.08 eV per atom and 147 volumes by 2.2% on average. Its competing phases and elements may have used any of our builds. Put on one zero, their energies agreed within 0.13 meV per atom in nine of ten, but about one magnetic run in fifty ended in another state."}, "notes": ["A learned potential took the relaxation's first steps, and DFT finished it. No distortion of lower symmetry was looked for, except any that an order of spins or orbitals brings, so the crystal may be unstable against one.", "The values with spin–orbit coupling rest on a further run, with no atom moved and the spins started along c. All the others leave it out. With Pa to Cm we haven't tested the coupling's effect on the formation energy against measurement, and it can differ much between functionals and between programs.", "The hull is built from a list of measured and predicted phases of these elements, in the same method. Most of those were relaxed by a learned potential and then loosely by DFT, which in a few left the potential's cell as it was.", "In our tests the cohesive energies of Th to Cm missed by up to 1 eV per atom.", "A label such as O1 counts that element's sites, in the structure's order.", "Our list of phases has no other structure of this formula, so none was compared.", "Few compounds of Pa have been made, so a missing competing phase is likelier than usual.", "Protactinium has no stable isotope, so this crystal is radioactive.", "Without a U, r²SCAN can turn an insulating oxide or halide with moments into a metal.", "r²SCAN can give a metal moments that are too large, or that the real one lacks, and can choose the wrong order."], "caution": "Some of these results are doubtful; see the notes after them.", "structure": {"cell": {"a": 8.581}, "sites": [["K", "8c", 0.25, 0.25, 0.25], ["Pa", "6b", 0, 0.5, 0.5], ["Sn", "2a", 0, 0, 0], ["O", "12d", 0.25, 0, 0.5], ["O", "12e", 0.2458, 0, 0]], "relaxed_in": "r²SCAN", "before_relaxation": {"source": "a calculated one from the Alexandria database", "space_group": "Im-3m", "cell": {"a": 8.662}, "sites": [["K", "8c", 0.25, 0.25, 0.25], ["Pa", "6b", 0, 0.5, 0.5], ["Sn", "2a", 0, 0, 0], ["O", "12d", 0.25, 0, 0.5], ["O", "12e", 0.2474, 0, 0]]}}, "values": {"formation_energy_eV_per_atom": -2.884, "energy_above_hull_meV_per_atom": 66, "cohesive_energy_eV_per_atom": 5.88, "band_gap_eV": 0.0, "states_at_fermi_level_per_eV_per_atom": null, "unenhanced_sommerfeld_coefficient_mJ_per_K2_per_mol_of_atoms": null, "density_g_per_cm3": 6.1, "volume_Å3_per_atom": 15.79, "magnetic_order": "ferromagnetic", "kind_of_order_is_decided_in_this_method": false, "net_moment_μB_per_formula_unit": 1.0, "formation_energy_with_spin_orbit_eV_per_atom": -2.913, "band_gap_with_spin_orbit_eV": 0.0, "dimensions_of_bonding": 3, "is_polar": false, "nearest_neighbours_Å": {"Sn–O": 2.11, "Pa–O": 2.15, "K–O": 3.03}, "neighbours": {"K": "12 O at 3.03 Å [KO₁₂ cuboctahedron]", "Pa": "6 O (4 at 2.15 and 2 at 2.18 Å) [PaO₆ octahedron]", "Sn": "6 O at 2.11 Å [SnO₆ octahedron]", "O1": "2 Pa at 2.15 Å (180° apart) and 4 K at 3.03 Å", "O2": "1 Sn at 2.11 Å, 1 Pa at 2.18 Å and 4 K at 3.03 Å"}, "shortest_distances_of_other_pairs_Å": {"K–Pa": 3.72, "K–Sn": 3.72}, "lowest_mixture_of_other_formulas": [{"formula": "KPaO3", "space_group": "Pm-3m", "share_of_atoms": 0.75, "formation_energy_eV_per_atom": -3.368, "structure_is_from": "the Materials Project"}, {"formula": "K2Sn3O7", "space_group": "Pnma", "share_of_atoms": 0.2, "formation_energy_eV_per_atom": -1.886, "structure_is_from": "the Materials Project"}, {"formula": "KO2", "space_group": "P2_1/c", "share_of_atoms": 0.05, "formation_energy_eV_per_atom": -0.941, "structure_is_from": "the Materials Project"}], "energy_above_that_mixture_meV_per_atom": 66}, "notes_on_the_results": {"notes": ["Through its 6 O, Pa shares corners with 4 Pa (Pa–O–Pa 180°) and 2 Sn. Through its 6 O, Sn shares corners with 6 Pa. That count leaves out K.", "The formation energy is relative to bcc K, tetragonal Pa, grey Sn and O₂ molecules.", "The magnetic order is undecided, since the lowest states are too close to rank with confidence.", "Its Fermi level lies less than 0.1 eV below a gap of about 3.7 eV, with 1 hole between them for every 20 atoms. A functional without exact exchange, or a high symmetry, can spread out a carrier that the real crystal traps.", "Its states at the Fermi level have no value with spin–orbit coupling, since the ground state and the further runs with it and without it don't all have the same net moment, which may or may not be the coupling's doing.", "The moments vanish in a run with spin–orbit coupling, so the magnetic order that is given may exist only without it.", "The run with spin–orbit coupling was repeated from larger moments and by direct minimisation, which found no state that keeps the moments. No other order of spins was started. The first runs, with the coupling and without it, were on the DFT code, and the repeats on 0.2.0.", "No value is given for the states at the Fermi level or the Sommerfeld coefficient, since the states vary too steeply with energy there for an average to describe them."]}, "run_times": {"relaxation_and_ground_state": ["The learned potential PET-MAD, first guess at the structure, which DFT may not use (20 atoms): 15 s on 4 vCPUs (Intel Xeon).", "r²SCAN single point, 8 runs (20 atoms): from 15 s (5×5×5 k-mesh, light settings) to 36 s (5×5×5 k-mesh, spin-polarised, light settings) on 4 vCPUs (Intel Xeon), summing to 3.0 min.", "r²SCAN single point, 6 runs (spin-polarised): from 12 s to 53 s (both of those: 20 atoms, 5×5×5 k-mesh, light settings) on 16 vCPUs (Intel Xeon), summing to 3.1 min.", "r²SCAN relaxation, 2 runs (20 atoms, 5×5×5 k-mesh): 10 s (5 steps) and 28 s (spin-polarised, 7 steps) on 16 vCPUs (Intel Xeon).", "r²SCAN single point with band energies, 2 runs (20 atoms, 7×7×7 k-mesh, spin-polarised): 20 s (bands at 25 k-points) and 27 s (bands at 47 k-points) on 16 vCPUs (Intel Xeon).", "r²SCAN single point with density of states (20 atoms, 4×4×4 k-mesh, 8×8×8 k-mesh for the density of states, spin-polarised): 31 s on 16 vCPUs (Intel Xeon).", "r²SCAN+SOC single point with density of states (20 atoms, 4×4×4 k-mesh, 8×8×8 k-mesh for the density of states): 65 s on 16 vCPUs (Intel Xeon).", "r²SCAN+SOC single point with density of states, 2 runs (20 atoms, 4×4×4 k-mesh, 8×8×8 k-mesh for the density of states): 30 to 34 min each on 4 vCPUs (Intel Xeon).", "r²SCAN+SOC single point with density of states (20 atoms, 4×4×4 k-mesh, 8×8×8 k-mesh for the density of states): 19 min on 16 vCPUs (Intel Xeon).", "Together these used 11 vCPU-hours."]}}